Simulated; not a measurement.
{"formula": "SrCdCoF6", "space_group": "P-31c", "property": "magnetic ordering temperature, exchange couplings and magnons", "method": {"name": "r²SCAN+U (U = 2.3 eV on Co) fit to collinear orders' energies, with a classical Monte Carlo", "program": "The DFT code and UppASD 6.0.2", "known_error": "On oxides and fluorides with a U it was mostly too low, and came within a quarter of the measured ordering temperature for 7 of 9 in our first test but only 1 of 11 in a second, where it gave 0.1 to 2 times the measured one, and it was far too high for a ferromagnetic iodide."}, "notes": ["These values belong to the calculated collinear order, which may well not be the real one, and another order would have others.", "The couplings are from the energies of collinear orders, with the relaxed crystal held. 10 runs were made, in cells of up to 36 atoms. The k-meshes have 16 to 48 points.", "The remaining notes are on the crystal's structure and ground state.", "In our tests on five chlorides and bromides, the gap in r²SCAN with a U was up to 1.5 eV too narrow. We have tested no fluoride, whose gap may be several eV too narrow.", "r²SCAN+U can choose the wrong magnetic order, or give one to a crystal that really has none."], "caution": "The crystal's structure or ground state is in some doubt; see the notes after the results.", "values": {"curie_temperature_K": null}, "structure": {"cell": {"a": 5.61, "c": 10.178}, "sites": [["Sr", "2b", 0, 0, 0], ["Cd", "2c", "1/3", "2/3", 0.25], ["Co", "2d", "2/3", "1/3", 0.25], ["F", "12i", 0.0243, 0.3645, 0.6398]], "relaxed_in": "r²SCAN+U (U = 2.3 eV on Co)", "starting_structure": "a calculated one from the Alexandria database"}, "ground_state": {"method": "r²SCAN+U", "program": "dft", "energy_above_hull_meV_per_atom": 54, "magnetic_order": "ferromagnetic", "kind_of_order_is_decided_in_this_method": false}, "notes_on_the_results": {"notes": ["They are fitted to E = −Σ J e·e over pairs of unit vectors, so a positive J favours parallel spins. There are 3 couplings, out to 8.2 Å, which take in those of longer bonds. The fit misses the energies by 0.00 meV per spin, where those energies span 0.04 meV per spin. The spins are Co 3.0 μB, by the orders' net moments.", "No coupling reaches 0.01 meV, so its spins are as good as free, and there are no values.", "The remaining notes are on the crystal's structure and ground state.", "The magnetic order is undecided, since the lowest states are too close to rank with confidence."]}, "run_times": {"this_property": ["r²SCAN+U single point, 2 runs (18 atoms, 48 k-points, spin-polarised): 21 to 30 s each on 4 vCPUs (Intel Xeon).", "r²SCAN+U single point, 8 runs (36 atoms, spin-polarised): from 9 s to 34 s (both of those: 16 k-points) on 16 vCPUs, summing to 2.7 min.", "Together these used 47 vCPU-minutes."]}}